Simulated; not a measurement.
{"property": "capture of carriers at a defect's level", "host": "α-Al₂O₃", "formula": "Al2O3", "space_group": "R-3c", "defect": "Ge on a site of Al next to a vacancy of O", "symbol": "Ge_Al–v_O", "level": "(+1/0)", "series": ["Capture at the levels of Ge_Al–v_O in α-Al₂O₃", "Capture at the (+1/0) level of Ge_Al in α-Al₂O₃, alone and with a neighbouring defect", "Capture at the (+1/0) level of v_O in α-Al₂O₃, alone and with a neighbouring defect"], "method": "Every value is calculated by DFT, and not measured, in our plane-wave PAW DFT code. Each is under its method's name: the screened hybrid HSE06; DD-r²SCAN, which is r²SCAN with a share of 1/ε∞ = 0.322 of unscreened exact exchange; the middle-range hybrid HISS; or plain r²SCAN, whose gap is too narrow. The cell has 190 sites, on r²SCAN's lattice, with one mean-value k-point and smooth cutoffs centred on 510 eV (HSE06 and HISS) and 540 eV (DD-r²SCAN and r²SCAN). Each charge's start came from a search of many sites, shapes and spins in r²SCAN and HSE06, on an earlier build. HSE06 relaxed those starts. To find two states that a downhill path joins, one charge's structure is then given the other charge and relaxed. Each method relaxed both states at those spins, and followed each along the line through the minima, with closed shells kept unpolarised. Lower electronic states were searched for at both minima's structures, and not at the other points. The points take a looser SCF tolerance than the default, which moved a test's energy by under 0.2 meV. Where the carrier leaves its orbital on the defect, the difference of the two curves is extended as a straight line. Levels have Kumagai and Oba's correction (Phys. Rev. B 89, 195205), and count from that method's own band edges. The ions beyond the cell are added, as a second vibration that a point charge displaces, to the relaxation energies, Huang–Rhys factors, light, barriers and cross-sections. Cross-sections follow Alkauskas, Yan and Van de Walle (Phys. Rev. B 90, 075202), on each method's anharmonic curves. All take HSE06's electron–phonon coupling with the bands within 26 meV of the edge, uncorrected for the cell's charge, and a point charge's Sommerfeld factor at HSE06's harmonic mean mass. That analysis is by our own code. There is no spin–orbit coupling, dispersion term, vibrational entropy or narrowing of the gap by vibrations.", "lab_check": {"result": "This kind missed most of the marks that were set before it was compared with measurements. Only its levels passed. The figures are HSE06's, mostly for Si, Ge and GaN, and no gate oxide or silicon nitride was checked.", "levels": "Passed in HSE06 and DD-r²SCAN, and missed in the other two. 55 of 57 were found, and missed by 0.13 eV on average (10% of the gap), and by up to 0.67. DD-r²SCAN's missed by 0.13, HISS's by 0.18 and r²SCAN's by 0.28. Differences within a host missed by 0.14 eV, which is 90% of their mean size, though those over 0.2 eV had the right sign in 93% of pairs. The only three in oxides (Ga₂O₃ and ZnO) were all about 0.4 eV too shallow (34 to 71% of their depth). HSE06's gaps of GaN and AlN are 8% too narrow, and the other hybrids' 5 to 16% too wide. Oxides' gaps may be further off.", "relaxation_energies": "Missed. 20 were too large by 0.17 eV on average (53% of the measured mean), as an offset and not a factor, and the other hybrids' were larger still. In GaN about 0.07 eV of that comes from how the measured ones are defined. Changes within a host were good to 28%, and those over 0.1 eV had the right sign in 96% of pairs. Ten phonon energies were 37% too low, largely as they leave out the ions beyond the cell.", "light": "Missed. All 16 energies were too low, by 0.45 eV on average (17%; DD-r²SCAN's missed by 12% and HISS's by 11%) and by up to 1.3 in ZnO, though changes over 0.2 eV within a host all had the right sign. Ten widths in GaN were within 11% on average, but their order was unreliable.", "cross_sections": "Missed badly. 30 of 44 got a value. The 16 that release under three times their relaxation energy were off by a median factor of 10, and by up to 10⁵. The other 14 were off by a median factor of about 6,000, and by up to 10¹⁰ or more, nearly all too low, as were all 7 at attractive centres.", "barriers": "Missed. The cross-sections' own had a value for only 11, which missed by 0.02 eV on average, or as much as their size. Of the 16 classical barriers on the curves, 8 were under 0.1 eV, and the rest were 0.12 to 2.3 eV. So a high barrier or a small cross-section here doesn't show that the real capture is slow."}, "known_error": "A random sample, of 69 levels of 25 defects, was repeated in HSE06 in a cell about twice as large, at one k-point. In gaps over 2 eV the levels moved by 0.3% of the gap on average, the relaxation energies by 1.5% of their mean and the barriers by 5% of theirs. In narrower gaps those were 1.3%, 7% and 27%, the last mostly in a few cases. Cross-sections typically moved under twofold, but at worst by over 10⁵ (in Ge). By the later, fuller set of those repeats, about one in nine distances between the minima, and one in seven Huang–Rhys factors, moved by 10% or more. Searching 26 crossings in all coordinates changed their barriers by about 20% of their mean, and lowered 5 by over 0.1 eV. In a small cell, VASP's HSE06 repeated 172 sums of the two relaxation energies to 0.3% of their mean in the wider gaps, and to 0.5% in the narrower. In one more it ended in another electronic state, and was 55% higher. A barrier that rests on an extended curve is rough. Searching 61 defects again, with three times the random moves, found a lower state at 7 of their 183 stable charges (4%).", "definitions": "Q is the mass-weighted distance along the straight line from the higher charge's minimum (x = 0) to the lower's (x = 1). A charge's relaxation energy is its energy at the other's structure above its own minimum. Its phonon energy is from the cell's curvature along Q about that minimum, and its Huang–Rhys factor counts the phonons in its relaxation. A barrier on the curves is the least classical energy at which the two states meet, with the carrier at its band's edge. Tunnelling or a crossing off the line can make a real activation energy far lower, and a repulsive centre's field adds to it. Marcus's is (released − λ)²/4λ, for the mean relaxation energy λ, where the two are within twofold. A capture is inverted if it releases more than the final charge's relaxation energy. Light's energies are vertical ones, between the level and that band's edge. They're given where they lie in the gap and both charges keep the carrier on the defect, and don't show that it glows. A width is at half height, for a Gaussian. It takes one vibration along the line for all those in the cell, and so is narrower than they would give wherever soft and stiff ones both take part. A cross-section is for direct capture by many phonons alone, into one final structure, and is the coefficient over √(3kT/m), with the density-of-states mass. It leaves out capture through excited or hydrogen-like states, other vibrations, Auger capture and light, so a real one can be far larger. The carrier is taken to be in its band, though many oxides trap holes by themselves. A host's atom between the sites, with an empty site beside it, has sometimes just swung aside by about 1 Å, with its bonds whole. A small v is a vacancy.", "band_gap_eV": {"HSE06": 8.11, "DD-r²SCAN": 10.15, "HISS": 9.45, "r²SCAN": 7.15}, "level_above_valence_band_eV": {"HSE06": 5.71, "DD-r²SCAN": 6.86, "HISS": 6.46, "r²SCAN": 4.87}, "distance_between_the_minima_u½Å": {"HSE06": 1.5, "DD-r²SCAN": 2.02, "HISS": 1.61, "r²SCAN": 1.5}, "longest_move_of_an_atom_Å": {"HSE06": 0.15, "DD-r²SCAN": 0.19, "HISS": 0.16, "r²SCAN": 0.15}, "part_of_each_relaxation_energy_from_ions_beyond_the_cell_eV": 0.39, "states": [{"charge": 1, "net_spin_μB": 0, "structure_in_HSE06": "One Ge lies 0.42 Å from a 6-fold site of Al, with 5 O at 1.90 to 2.42 Å. A 4-fold site of O is empty, 1.46 Å from the Ge.", "relaxation_energy_eV": {"HSE06": 1.31, "DD-r²SCAN": 1.54, "HISS": 1.42, "r²SCAN": 1.28}, "phonon_energy_meV": {"HSE06": 60, "DD-r²SCAN": 53, "HISS": 60, "r²SCAN": 59}, "Huang_Rhys_factor": {"HSE06": 19.0, "DD-r²SCAN": 25.0, "HISS": 21.0, "r²SCAN": 19.0}}, {"charge": 0, "net_spin_μB": 1, "structure_in_HSE06": "One Ge lies 0.44 Å from a 6-fold site of Al, with 5 O at 1.95 to 2.48 Å. A 4-fold site of O is empty, 1.47 Å from the Ge.", "relaxation_energy_eV": {"HSE06": 1.36, "DD-r²SCAN": 1.48, "HISS": 1.48, "r²SCAN": 1.34}, "phonon_energy_meV": {"HSE06": 59, "DD-r²SCAN": 47, "HISS": 58, "r²SCAN": 59}, "Huang_Rhys_factor": {"HSE06": 20.0, "DD-r²SCAN": 27.0, "HISS": 22.0, "r²SCAN": 20.0}}], "electron_capture": {"reaction": "Ge_Al–v_O(+1) + e⁻ → Ge_Al–v_O(0)", "centre": "attractive", "energy_released_eV": {"HSE06": 2.4, "DD-r²SCAN": 3.29, "HISS": 2.98, "r²SCAN": 2.28}, "Marcus's_barrier_eV": {"HSE06": 0.21, "DD-r²SCAN": 0.52, "HISS": 0.41, "r²SCAN": 0.18}, "emitted_light_eV": {"HSE06": 1.05, "DD-r²SCAN": 1.81, "HISS": 1.51, "r²SCAN": 0.94}, "its_width_at_0_K_eV": {"HSE06": 0.75, "DD-r²SCAN": 0.71, "HISS": 0.77, "r²SCAN": 0.74}, "absorbed_light_that_frees_the_carrier_eV": {"HSE06": 3.71, "DD-r²SCAN": 4.83, "HISS": 4.4, "r²SCAN": 3.56}, "doubts_on_the_cross_section": "With the coupling at Ge_Al–v_O(+1) instead, HSE06 gives 1.9e-17 cm². An attractive centre often captures much faster through its hydrogen-like states.", "direct_multiphonon_cross_section_at_300_K_cm²": {"HSE06": 9.2e-16, "DD-r²SCAN": 6e-19, "HISS": 3.6e-17, "r²SCAN": 1.7e-15}, "its_range_among_the_hybrids_in_decades": 3.2, "in_HSE06": {"coupling_eV_per_u½Å": 0.041, "coupling_taken_at": "Ge_Al–v_O(0)", "Sommerfeld_factor_at_300_K": 10.0, "coefficient_at_300_K_cm³_per_s": 1.7e-08, "cross_section_cm²": {"150 K": 1.3e-15, "450 K": 1e-15}, "its_activation_energy_near_300_K_eV": 0.0}}, "hole_capture": {"reaction": "Ge_Al–v_O(0) + h⁺ → Ge_Al–v_O(+1)", "centre": "neutral", "energy_released_eV": {"HSE06": 5.71, "DD-r²SCAN": 6.86, "HISS": 6.46, "r²SCAN": 4.87}, "barrier_on_the_curves_eV": {"HSE06": "over 2.5", "DD-r²SCAN": "over 2.5", "HISS": "over 2.5", "r²SCAN": "over 2.5"}, "Marcus's_barrier_eV": {"HSE06": "over 2.5", "DD-r²SCAN": "over 2.5", "HISS": "over 2.5", "r²SCAN": 2.42}, "emitted_light_eV": {"HSE06": 4.4, "DD-r²SCAN": 5.32, "HISS": 5.04, "r²SCAN": 3.59}, "its_width_at_0_K_eV": {"HSE06": 0.72, "DD-r²SCAN": 0.72, "HISS": 0.74, "r²SCAN": 0.71}, "absorbed_light_that_frees_the_carrier_eV": {"HSE06": 7.07, "DD-r²SCAN": 8.34, "HISS": 7.94, "r²SCAN": 6.21}, "doubts_on_the_cross_section": "In HSE06 the capture releases over three times its relaxation energy, where one vibration gives far too little, and other routes usually take over.", "direct_multiphonon_cross_section_at_300_K_cm²": {"HSE06": "under 1e-24", "DD-r²SCAN": "under 1e-24", "HISS": "under 1e-24", "r²SCAN": "under 1e-24"}, "in_HSE06": {"coupling_eV_per_u½Å": 0.052, "coupling_taken_at": "Ge_Al–v_O(+1)", "Sommerfeld_factor_at_300_K": 1.0}}, "agreement_between_methods": {"the_level_lies": {"in the gap's upper half": "HSE06, DD-r²SCAN, HISS and r²SCAN"}, "the_lower_barrier_on_the_curves_is": {"the electron's": "HSE06, DD-r²SCAN, HISS and r²SCAN"}, "the_electron's_capture_is": {"inverted": "HSE06, DD-r²SCAN, HISS and r²SCAN"}, "the_hole's_capture_is": {"inverted": "HSE06, DD-r²SCAN, HISS and r²SCAN"}, "range_of_λ_among_the_hybrids_as_percent_of_its_mean": 13}, "atoms_in_HSE06": {"orbital_that_takes_the_carrier": "By Löwdin's projections at x = 0.5 and one k-point, which can make like atoms differ, it has 36% on Ge1 (mostly s), 16% on Al1 (mostly p), 8% on Al2 (mostly p) and 6% on O2 (mostly p), and 1% on the half of the atoms that is furthest from the defect.", "bonds_and_near_distances_that_change_most_Å_from_+1_to_0": ["O4–Ge1 2.137 → 2.313", "Al1–Al2 2.986 → 2.846", "O2–Ge1 1.919 → 2.044", "O3–Ge1 2.078 → 2.200", "Al5–O2 2.006 → 1.898", "Al1–Al3 3.783 → 3.692", "Al1–Ge1 2.974 → 2.903", "O1–Al4 1.983 → 1.919", "Al1–O5 1.854 → 1.910"], "shortest_distances_between_a_vacancy's_neighbours_Å": ["Al–Ge 2.73 → 2.76 (2.79 in the perfect crystal)", "Al–Al 2.82 → 2.79 (2.65 in the perfect crystal)", "Al–Al 2.99 → 2.85 (2.79 in the perfect crystal)", "Al–Ge 2.97 → 2.90 (3.22 in the perfect crystal)", "Al–Ge 3.24 → 3.18 (3.50 in the perfect crystal)", "Al–Al 3.78 → 3.69 (3.50 in the perfect crystal)"], "columns": "atom | place at x = 0, in Å from the defect's middle | move to x = 1, in Å | moments at x = 0 and 1, in μB | Bader charges likewise", "nearest_atoms": ["Ge1 | -0.67 -0.07 0.28 | -0.03 -0.01 -0.06 | 0.00 0.26 | 1.31 0.99", "O1 | -1.72 -1.55 -0.28 | -0.03 -0.08 -0.04 | 0.00 0.04 | -1.58 -1.61", "O2 | -1.88 1.32 -0.28 | -0.10 0.10 -0.05 | 0.00 0.07 | -1.58 -1.63", "Al1 | 1.44 -1.54 -1.21 | -0.01 0.07 0.04 | 0.00 0.16 | 2.54 2.30", "O3 | -0.24 -1.33 1.88 | 0.01 -0.05 0.06 | 0.00 0.03 | -1.63 -1.66", "Al2 | 1.44 1.41 -1.68 | 0.00 -0.07 0.04 | 0.00 0.10 | 2.57 2.52", "Al3 | 1.45 1.43 1.14 | -0.02 -0.01 0.01 | 0.00 0.03 | 2.57 2.56", "O4 | -0.20 1.24 1.91 | 0.05 0.05 0.10 | 0.00 0.04 | -1.64 -1.67", "Al4 | -1.00 -2.82 -1.62 | 0.00 0.00 0.00 | 0.00 0.00 | 2.59 2.59", "Al5 | -3.37 1.32 -1.61 | 0.00 0.02 0.00 | 0.00 0.00 | 2.59 2.59", "O5 | 2.15 -2.70 -2.47 | -0.01 0.01 0.01 | 0.00 0.00 | -1.73 -1.73"]}, "curves_in_HSE06": {"columns": "x | Q in u½Å | the cell's energy in eV above its own minimum, of Ge_Al–v_O(+1) | of Ge_Al–v_O(0). Brackets mark a point that the curve leaves out, as one charge's electrons are changing their state there or before it, and a dash one that wasn't obtained.", "points": ["-1.56 | -2.35 | 2.616 | –", "-1.17 | -1.75 | 1.413 | –", "-0.78 | -1.17 | 0.610 | (3.044)", "-0.39 | -0.58 | 0.147 | 1.860", "0.00 | 0.00 | 0.000 | 0.963", "0.25 | 0.38 | 0.059 | 0.540", "0.50 | 0.75 | 0.234 | 0.239", "0.75 | 1.13 | 0.520 | 0.059", "1.00 | 1.50 | 0.914 | 0.000", "1.38 | 2.08 | 1.722 | 0.138", "1.80 | 2.71 | 2.869 | 0.597", "2.23 | 3.35 | 4.330 | 1.397", "2.69 | 4.04 | 6.170 | 2.597"]}, "host_crystal": {"primitive_cell_Å": ["-4.7596 0.0000 0.0000", "2.3798 -4.1219 0.0000", "-2.3798 1.3740 4.3321"], "supercell_matrix": [[-2, -3, -1], [0, 2, -1], [3, 0, -1]], "nearest_image_Å": 12.7, "means_over_directions_in_r²SCAN": {"optical_permittivity": 3.1, "static_permittivity": 10.1, "mean_longitudinal_optical_phonon_meV": 108}, "masses_of_one_band_and_valley_in_HSE06": {"electron": {"density_of_states": 0.38, "harmonic_mean": 0.38}, "hole": {"density_of_states": 2.1, "harmonic_mean": 0.9}}}, "run_times": ["HSE06 relaxation and search for lower electronic states in our DFT code, 3 runs (189 atoms): 17 to 21 s each on one H100.", "HSE06 in our DFT code: both charges' relaxations, the points of both curves, and the searches for lower electronic states (189 atoms): 134 s on one H100.", "HSE06 relaxation of the perfect supercell, and band edges in the primitive cell, in our DFT code (190 atoms): 22 s on one H200.", "HSE06 electron–phonon couplings with the band edges in our DFT code (189 atoms): 104 s on one H100.", "DD-r²SCAN in our DFT code: both charges' relaxations, the points of both curves, and the searches for lower electronic states (189 atoms): 223 s on one H100.", "DD-r²SCAN relaxation of the perfect supercell, and band edges in the primitive cell, in our DFT code (190 atoms): 14 s on one H200.", "HISS in our DFT code: both charges' relaxations, the points of both curves, and the searches for lower electronic states (189 atoms): 180 s on one H100.", "HISS relaxation of the perfect supercell, and band edges in the primitive cell, in our DFT code (190 atoms): 28 s on one H200.", "r²SCAN in our DFT code: both charges' relaxations, the points of both curves, and the searches for lower electronic states (189 atoms): 632 s on 32 vCPUs (AMD EPYC 9755).", "r²SCAN relaxation of the perfect supercell, and band edges in the primitive cell, in our DFT code (190 atoms): 12 s on 32 vCPUs (AMD EPYC)."]}